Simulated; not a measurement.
{"formula": "Ba2V2O5", "space_group": "P4/mmm", "property": "electric field gradients and quadrupole couplings", "method": {"name": "r²SCAN+U (U = 1 eV on V)", "program": "dft", "known_error": "In our tests on 74 crystals, none a known magnet or with a U, 83 quadrupole couplings lay typically 10% from the measured ones, but small ones can be far off, and in four salts with nearly degenerate d orbitals Fe's Mössbauer splittings were mostly 1.6 to 3 times too large."}, "notes": ["The gradients are for atoms at rest. Vzz is the tensor's principal value of largest size. A coupling is the size of eQVzz/h, for the isotope's tabulated quadrupole moment Q (Stone, IAEA, INDC(NDS)-0833, 2021). A site's number counts its element's sites in the structure's order.", "The gradients are those of the magnetic state, whose order, uneven filling of the orbitals or slight distortion can give a site a gradient or an asymmetry that the structure's symmetry forbids. Where it makes a site's atoms differ, the largest is given. An NQR line leaves out the hyperfine field of that order, which would split it.", "The remaining notes are on the crystal's structure and ground state.", "r²SCAN+U can choose the wrong magnetic order, or give one to a crystal that really has none."], "caution": "Some of these results are doubtful; see the notes after them.", "structure": {"cell": {"a": 3.963, "c": 8.208}, "sites": [["Ba", "1a", 0, 0, 0], ["Ba", "1b", 0, 0, 0.5], ["V", "2h", 0.5, 0.5, 0.2369], ["O", "1c", 0.5, 0.5, 0], ["O", "4i", 0, 0.5, 0.2685]], "relaxed_in": "r²SCAN+U (U = 1 eV on V)", "starting_structure": "a calculated one from the Materials Project"}, "values": {"sites": {"Ba1": {"Vzz_1e21_V_per_m2": 2.17, "asymmetry": 0.0, "isotope": "137Ba", "quadrupole_coupling_size_MHz": 12.4, "highest_NQR_line_MHz": 6.19}, "Ba2": {"Vzz_1e21_V_per_m2": -20.9, "asymmetry": 0.0, "isotope": "137Ba", "quadrupole_coupling_size_MHz": 119, "highest_NQR_line_MHz": 59.5}, "V": {"Vzz_1e21_V_per_m2": -2.68, "asymmetry": 0.0, "Vzz_axis": "along c (towards a neighbouring O)", "isotope": "51V", "quadrupole_coupling_size_MHz": 3.37, "highest_NQR_line_MHz": 0.722}, "O1": {"Vzz_1e21_V_per_m2": 6.55, "asymmetry": 0.0, "isotope": "17O", "quadrupole_coupling_size_MHz": 4.05, "highest_NQR_line_MHz": 1.22}, "O2": {"Vzz_1e21_V_per_m2": 3.31, "asymmetry": 0.8, "isotope": "17O", "quadrupole_coupling_size_MHz": 2.05, "highest_NQR_line_MHz": 0.559}}}, "ground_state": {"method": "r²SCAN+U", "program": "dft", "energy_above_hull_meV_per_atom": 105, "magnetic_order": "antiferromagnetic"}, "notes_on_the_results": {"notes": ["By Löwdin's projections, V's d orbitals hold 3.32 electrons, and dxy + dx²−y² − (dxz + dyz)/2 − dz² is −0.64, with z along the axis of Vzz. These counts move charge from anions to cations, so they compare only between sites with like neighbours, and to about 0.03 electron. A positive imbalance makes Vzz more positive, but uneven p orbitals, which aren't counted, often outweigh it.", "At Ba1, Ba2, O1 and O2, a coarser mesh of k-points may change the gradient by up to a quarter, or by 0.04 × 10²¹ V/m² where it is small.", "Where the asymmetry is near 1, Vzz's sign and axis say little.", "The remaining notes are on the crystal's structure and ground state.", "Another structure of this formula, one from the Materials Project in space group Cmme, lies 10 meV per atom below the crystal.", "The lowest calculated mixture of competing phases rests on the fitted energy of V, with which that metal's compounds are usually off by 0.1 eV for each of its atoms, and seldom by over 0.3. Alloys and other metal-rich compounds of V are left out in r²SCAN+U, and one of them might lower the mixture.", "The electrons with a U may settle in several states, and this is the lowest that a search found in this cell.", "The crystal comes out as a metal with its U, which suits insulators: a U favours moments, and an order of charges or orbitals that would open a gap can be missed."]}, "run_times": {"this_property": ["r²SCAN+U single point with electric field gradients, 2 runs (9 atoms, spin-polarised): 38 s (1,440 k-points) and 55 s (3,072 k-points) on 16 vCPUs (AMD EPYC).", "r²SCAN+U single point (9 atoms, 648 k-points, spin-polarised): 72 s on 4 vCPUs (AMD EPYC).", "Together these used 30 vCPU-minutes."]}}